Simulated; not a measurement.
{"subject": "A step of wet etching: the Si–H bond of SiH(SiH₃)₂–H, attacked in water by water, with 4 further water molecules", "context": "The cluster is a free molecule that stands for one site of silicon, with no lattice to hold it. The etchant is met in rinses and every aqueous bath. Clusters and etchants are crossed systematically, so this needn't be a workable etch, and one step's rate isn't a film's etch rate.", "cluster_smiles": "[SiH3][SiH:1]([SiH3])[H:2]", "etchant_smiles": "[OH2:3]", "numbered_atoms": "1 is the centre, 2 leaves it, and 3 or an atom like it attacks. Protons on N, O, S and halogens are free to move, so the names are of the starting forms.", "total_charge": 0, "method": {"search": "A learned potential (OrbMol-v2), with a correction for the solvent that we fitted to DFT, searched at random for the complexes, intermediates and saddles, with protons passing directly or by way of the other molecules. It kept only paths on which the named etchant breaks the named bond, though a water may bind the centre too, and which leave the cluster's other bonds whole. So an attack by another of the molecules, on another bond or on a capping group may be faster. Most of that search ran on a quicker network that we taught to copy the potential, which then refined the lowest. All structures are closed shells, so no path by way of radicals, or of the solid's own electrons and holes, was searched.", "structures_and_vibrations": "B3LYP-D4 in PySCF, in a C-PCM continuum of water with SMD's radii (but at least 2 Å for metals), then converged the lowest candidates, followed each saddle downhill to both its ends by relaxations in short steps, and gave the vibrations, by differences of its forces. Its basis is def2-SVP on H to F, and def2-TZVP on heavier atoms without the main groups' f functions, with diffuse functions on N, chalcogens and halogens. Every structure, vibration and energy here is from DFT or beyond. ", "energies": "Final energies are single points by PySCF, in the def2-TZVPD basis with density fitting, in SMD's continuum of water at 25 °C, with SMD18's radii for Br and I and at least 2 Å for each metal. Elements past Kr have def2's scalar-relativistic core potentials, and there is no other relativity, no spin–orbit coupling and no counterpoise correction. The second continuum is C-PCM, with 1.2 times the van der Waals radii (1.32 Å for H, and at least 2.4 Å for metals) and no surface tensions. The values in a vacuum are on the same structures. There most ions with two or more negative charges don't bind their last electrons, which only the basis holds in. CCSD(T) is a composite estimate of its basis limit in a vacuum, with ωB97M-V's solvation energy added: Hartree–Fock in quadruple zeta, MP2's correlation extrapolated from triple and quadruple zeta (both by PySCF), and Psi4's DLPNO-CCSD(T) less its local MP2 in triple zeta, with its normal cut-offs, but for a tight one on pairs and looser ones on triples. The bases are jun-cc-pV(n+d)Z for H, B to F and Al to Cl, cc-pwCVnZ for the d block, and aug-cc-pwCVnZ less its highest diffuse shell for the heavier p block, with core potentials from Cu on. The d block's outer cores and the heavier p block's d shells are correlated, and other cores are frozen. On 14 small reactions of ours, the local approximation was 0.014 eV (0.6% of their mean size) from canonical CCSD(T) on average, and at most 0.04 eV (3%), and bound every complex a little too weakly.", "charges_and_bond_orders": "Charges, Wiberg's bond orders (both in intrinsic atomic orbitals) and frontier levels are ωB97M-V's in SMD. Atoms are numbered by their lines in that point's own structure, and angles are in degrees.", "free_energies": "A free energy adds to each method's energy the zero-point and thermal terms of a rigid rotor and harmonic oscillator, with Grimme's free-rotor entropy for soft modes, at 1 mol/L. Each state is the lowest arrangement that was found for it, with no symmetry number or entropy of conformers, so values are for one bond. Changes of conformer and of hydrogen bonds, the moves of protons away from an intermediate's centre or within the reactants' and products' complexes, and a metal's uptake of water are all taken to be fast.", "barriers_and_rates": "The barrier is the largest rise in free energy along the path, from the separate reactants, their complex, or any intermediate that is reached before that rise's top. B3LYP-D4, with estimated thermal terms, judges which minima off the path are so reached. But where such a minimum seemed deep enough to raise the barrier, and its way in lay within about 30 kJ/mol of that top, ωB97M-V at 25 °C settles it for all methods. Every method's barrier is along the path that is lowest by ωB97M-V, which needn't be its own lowest. Rates are Eyring's, with no tunnelling or recrossing. The continuum is that of pure water at 25 °C at every temperature, which is a rough stand-in for a hot or concentrated bath, and its own entropy is counted in the energy. Bringing molecules together costs a gas's entropy here, so a barrier from the separate reactants probably grows too fast with temperature, by roughly 15 kJ/mol in 100 K, and these rates give no reliable activation energy."}, "known_errors": "These calculations missed their check against measurements, in every method. On 31 measured rates of molecules in water, ωB97M-V's barriers are 13 kJ/mol (17%) off on average, which is over a hundredfold in rate. It orders 49 of 53 clearly different pairs of molecules' rates rightly, but its differences are about as far off as the measured ones are large. Against 19 etch rates of Si, Ge and their compounds, each taken as one site's barrier, it's 27 kJ/mol (30%) off, and orders only 16 of 21 clear pairs rightly, so it doesn't predict selectivities. Its 22 activation energies are 30 kJ/mol (51%) too low on average. No molecule tested an oxidation, fluoride's attack on Si, or any bond of Si or Ge but Si–O, and nothing tested HfO₂, ZrO₂, a low-k film or any III–V compound but AlN. For Si–Si and Si–H bonds, ωB97M-V's barriers are 4 kJ/mol (5%) off on average against five etch rates of silicon, in baths with no oxidant. In our own tests, three new searches in place of the one, with an earlier and less thorough way of following them up, moved 102 barriers by 4 kJ/mol (6%) on average, 13 of them by over 10, and by at most 26. Converging and vibrating the structures again in a triple-zeta basis on every atom moved 21 smaller cases' barriers by 1.2 kJ/mol (1.4%) on average, and by at most 4. The forces leave out the grid's response. Adding it, on a finer grid, moved 34 structures' free energies by 0.3 kJ/mol on average (0.4% of a typical barrier), and by at most 3.", "separate_reactants": {"about": "The zero of every level is the cluster alone at 1 mol/L, and the etchant together with its waters at 11.1 mol/L, which is pure water's 55.3 shared among such clusters, each in the continuum.", "cluster": {"centre": "Si2", "centre's_charge": 0.2, "centre's_neighbours": [{"atoms": "Si2–H7", "group": "H, which leaves", "length_ang": 1.489, "bond_order": 0.96, "charge": -0.11}, {"atoms": "Si2–Si1", "group": "SiH₃", "length_ang": 2.347, "bond_order": 1.01, "charge": 0.4, "angle_from_the_leaving_atom": 110}, {"atoms": "Si2–Si3", "group": "SiH₃", "length_ang": 2.348, "bond_order": 1.01, "charge": 0.4, "angle_from_the_leaving_atom": 110}, {"atoms": "Si2–H8", "group": "H", "length_ang": 1.489, "bond_order": 0.96, "charge": -0.11, "angle_from_the_leaving_atom": 108}], "highest_filled_eV": -9.796, "lowest_empty_eV": 1.121}, "etchant_with_its_waters": {"molecules": "5 H₂O", "highest_filled_eV": -11.423, "imaginary_modes_counted_as_real_per_cm": ["6i"]}}, "mechanism": "associative: the centre takes a new group, and the bond breaks afterwards", "lowest_path_found": [{"point": "the reactants' complex", "molecules": "Si₃H₈ + 5 H₂O", "free_energy_at_25_C_kJ_per_mol": {"ωB97M-V": 24.7, "PBE0-D3(BJ)": 24.5, "r²SCAN-D4": 24.1, "LC-ωPBE-D3(BJ)": 23.9, "CCSD(T)": 27.8, "ωB97M-V in C-PCM": 31.2}, "energy_without_thermal_terms_by_ωB97M-V_kJ_per_mol": -21.4, "centre": "Si2", "centre's_charge": 0.19, "centre's_neighbours": [{"atoms": "Si2–H4", "group": "H, which leaves", "length_ang": 1.484, "bond_order": 0.96, "charge": -0.11}, {"atoms": "Si2–Si1", "group": "SiH₃", "length_ang": 2.347, "bond_order": 1.01, "charge": 0.4, "angle_from_the_leaving_atom": 110}, {"atoms": "Si2–Si3", "group": "SiH₃", "length_ang": 2.347, "bond_order": 1.01, "charge": 0.4, "angle_from_the_leaving_atom": 110}, {"atoms": "Si2–H13", "group": "H", "length_ang": 1.49, "bond_order": 0.96, "charge": -0.11, "angle_from_the_leaving_atom": 108}], "imaginary_modes_counted_as_real_per_cm": ["10i"]}, {"point": "saddle 1", "what": "Between the two ends of its descents, Si2–O9 forms, H19 moves from O6 to O8 and H26 moves from O9 to O6.", "unstable_mode_per_cm": "715i", "that_mode_mostly_changes": ["O6–H19", "O8–H19"], "free_energy_at_25_C_kJ_per_mol": {"ωB97M-V": 116.4, "PBE0-D3(BJ)": 107.9, "r²SCAN-D4": 100.3, "LC-ωPBE-D3(BJ)": 115.8, "CCSD(T)": 132.8, "ωB97M-V in C-PCM": 125.1}, "energy_without_thermal_terms_by_ωB97M-V_kJ_per_mol": 70.6, "note": "By ωB97M-V, with the thermal terms, it lies under a neighbouring minimum, and so is no barrier from that side.", "centre": "Si2", "centre's_charge": 0.37, "centre's_neighbours": [{"atoms": "Si2–H4", "group": "H, which leaves", "length_ang": 1.495, "bond_order": 0.91, "charge": -0.16}, {"atoms": "Si2–Si1", "group": "SiH₃", "length_ang": 2.346, "bond_order": 0.98, "charge": 0.35, "angle_from_the_leaving_atom": 120}, {"atoms": "Si2–Si3", "group": "SiH₃", "length_ang": 2.346, "bond_order": 0.97, "charge": 0.35, "angle_from_the_leaving_atom": 123}, {"atoms": "Si2–O9", "group": "OH", "length_ang": 1.988, "bond_order": 0.3, "charge": -0.85, "hydrogen_bonds_accepted": 2, "angle_from_the_leaving_atom": 87}, {"atoms": "Si2–H13", "group": "H", "length_ang": 1.58, "bond_order": 0.75, "charge": -0.28, "angle_from_the_leaving_atom": 93}], "other_changing_bonds": [{"atoms": "O6–H19", "length_ang": 1.221, "bond_order": 0.41}, {"atoms": "O6–H26", "length_ang": 1.06, "bond_order": 0.6}, {"atoms": "O8–H19", "length_ang": 1.199, "bond_order": 0.43}, {"atoms": "O9–H26", "length_ang": 1.448, "bond_order": 0.25}]}, {"point": "intermediate 1", "what": "an adduct", "molecules": "Si₃H₉O⁻ + H₃O⁺ + 3 H₂O", "free_energy_at_25_C_kJ_per_mol": {"ωB97M-V": 117.9, "PBE0-D3(BJ)": 111.8, "r²SCAN-D4": 105.2, "LC-ωPBE-D3(BJ)": 120.1, "CCSD(T)": 132.5, "ωB97M-V in C-PCM": 127.5}, "energy_without_thermal_terms_by_ωB97M-V_kJ_per_mol": 64.7, "centre": "Si2", "centre's_charge": 0.4, "centre's_neighbours": [{"atoms": "Si2–H4", "group": "H, which leaves", "length_ang": 1.591, "bond_order": 0.73, "charge": -0.29}, {"atoms": "Si2–Si1", "group": "SiH₃", "length_ang": 2.347, "bond_order": 0.97, "charge": 0.34, "angle_from_the_leaving_atom": 86}, {"atoms": "Si2–Si3", "group": "SiH₃", "length_ang": 2.348, "bond_order": 0.97, "charge": 0.34, "angle_from_the_leaving_atom": 87}, {"atoms": "Si2–O5", "group": "OH", "length_ang": 1.927, "bond_order": 0.34, "charge": -0.88, "hydrogen_bonds_accepted": 2, "angle_from_the_leaving_atom": 178}, {"atoms": "Si2–H13", "group": "H", "length_ang": 1.498, "bond_order": 0.9, "charge": -0.17, "angle_from_the_leaving_atom": 91}]}, {"point": "saddle 2", "what": "Between the two ends of its descents, Si2–H4 breaks, H17 moves from O5 to H4 and H25 moves from O9 to O5.", "unstable_mode_per_cm": "497i", "that_mode_mostly_changes": ["O9–H25", "O5–H25"], "free_energy_at_25_C_kJ_per_mol": {"ωB97M-V": 123.9, "PBE0-D3(BJ)": 111.5, "r²SCAN-D4": 104.1, "LC-ωPBE-D3(BJ)": 121.9, "CCSD(T)": 141.4, "ωB97M-V in C-PCM": 136.2}, "energy_without_thermal_terms_by_ωB97M-V_kJ_per_mol": 80.1, "centre": "Si2", "centre's_charge": 0.5, "centre's_neighbours": [{"atoms": "Si2–H4", "group": "H, which leaves", "length_ang": 1.695, "bond_order": 0.53, "charge": -0.32}, {"atoms": "Si2–Si1", "group": "SiH₃", "length_ang": 2.344, "bond_order": 0.96, "charge": 0.35, "angle_from_the_leaving_atom": 81}, {"atoms": "Si2–Si3", "group": "SiH₃", "length_ang": 2.346, "bond_order": 0.96, "charge": 0.32, "angle_from_the_leaving_atom": 82}, {"atoms": "Si2–O6", "group": "OH", "length_ang": 1.809, "bond_order": 0.46, "charge": -0.92, "hydrogen_bonds_accepted": 1, "angle_from_the_leaving_atom": 177}, {"atoms": "Si2–H13", "group": "H", "length_ang": 1.491, "bond_order": 0.9, "charge": -0.17, "angle_from_the_leaving_atom": 87}], "other_changing_bonds": [{"atoms": "H4–H17", "length_ang": 1.313, "bond_order": 0.15}, {"atoms": "O5–H17", "length_ang": 1.039, "bond_order": 0.65}, {"atoms": "O5–H25", "length_ang": 1.169, "bond_order": 0.46}, {"atoms": "O9–H25", "length_ang": 1.252, "bond_order": 0.38}]}, {"point": "the products' complex", "molecules": "Si₃H₈O + H₂ + 4 H₂O", "free_energy_at_25_C_kJ_per_mol": {"ωB97M-V": -25.6, "PBE0-D3(BJ)": -20.5, "r²SCAN-D4": -30.4, "LC-ωPBE-D3(BJ)": -24.2, "CCSD(T)": -21.9, "ωB97M-V in C-PCM": -22.1}, "energy_without_thermal_terms_by_ωB97M-V_kJ_per_mol": -53.0, "centre": "Si2", "centre's_charge": 0.68, "centre's_neighbours": [{"atoms": "Si2–H4", "group": "H₂, which leaves", "length_ang": 3.616, "bond_order": 0, "charge": -0.0}, {"atoms": "Si2–Si1", "group": "SiH₃", "length_ang": 2.355, "bond_order": 0.97, "charge": 0.34}, {"atoms": "Si2–Si3", "group": "SiH₃", "length_ang": 2.351, "bond_order": 0.98, "charge": 0.36}, {"atoms": "Si2–O5", "group": "OH", "length_ang": 1.668, "bond_order": 0.75, "charge": -0.9, "hydrogen_bonds_accepted": 1}, {"atoms": "Si2–H13", "group": "H", "length_ang": 1.492, "bond_order": 0.9, "charge": -0.16}], "imaginary_modes_counted_as_real_per_cm": ["5i"]}], "barrier": {"at_25_C_kJ_per_mol": {"ωB97M-V": 123.9, "PBE0-D3(BJ)": 111.8, "r²SCAN-D4": 105.2, "LC-ωPBE-D3(BJ)": 121.9, "CCSD(T)": 141.4, "ωB97M-V in C-PCM": 136.2}, "range_over_the_methods_kJ_per_mol": 36.2, "that_range_as_percent_of_ωB97M-V's_barrier": 29, "by_ωB97M-V_it_runs": "from the separate reactants to saddle 2", "its_parts_by_ωB97M-V_kJ_per_mol": {"energy_in_a_vacuum": 110.4, "the_continuum": -30.3, "zero_point_energy": -6.2, "thermal_enthalpy": -3.8, "minus_T_times_entropy": 53.8}, "the_same_rise_by_the_structures'_B3LYP-D4_kJ_per_mol": 138.5}, "rates": [{"celsius": 25, "barrier_by_ωB97M-V_kJ_per_mol": 123.9, "log10_of_the_rate_per_second_in_pure_water": {"ωB97M-V": -8.9, "PBE0-D3(BJ)": -6.8, "r²SCAN-D4": -5.6, "LC-ωPBE-D3(BJ)": -8.6, "CCSD(T)": -12.0, "ωB97M-V in C-PCM": -11.1}}, {"celsius": 80, "barrier_by_ωB97M-V_kJ_per_mol": 134.3, "log10_of_the_rate_per_second_in_pure_water": {"ωB97M-V": -7.0, "PBE0-D3(BJ)": -5.2, "r²SCAN-D4": -4.2, "LC-ωPBE-D3(BJ)": -6.7, "CCSD(T)": -9.6, "ωB97M-V in C-PCM": -8.8}}, {"celsius": 160, "barrier_by_ωB97M-V_kJ_per_mol": 149.6, "log10_of_the_rate_per_second_in_pure_water": {"ωB97M-V": -5.1, "PBE0-D3(BJ)": -3.6, "r²SCAN-D4": -2.7, "LC-ωPBE-D3(BJ)": -4.8, "CCSD(T)": -7.2, "ωB97M-V in C-PCM": -6.6}}], "another_path": {"mechanism": "direct: no adduct of the new group was found to lie on the path", "points": ["the reactants' complex", {"point": "saddle 3", "what": "Between the two ends of its descents, Si2–O6 forms, Si2–H4 breaks, H17 moves from O5 to H4, H24 moves from O6 to O8, H25 moves from O9 to O5 and H26 moves from O8 to O9.", "unstable_mode_per_cm": "303i", "that_mode_mostly_changes": ["O9–H25", "O5–H25"], "free_energy_at_25_C_kJ_per_mol": {"ωB97M-V": 129.5, "PBE0-D3(BJ)": 121.1, "r²SCAN-D4": 113.3, "LC-ωPBE-D3(BJ)": 127.2, "CCSD(T)": 145.2, "ωB97M-V in C-PCM": 142.9}, "energy_without_thermal_terms_by_ωB97M-V_kJ_per_mol": 85.7, "centre": "Si2", "centre's_charge": 0.44, "centre's_neighbours": [{"atoms": "Si2–H4", "group": "H, which leaves", "length_ang": 1.673, "bond_order": 0.57, "charge": -0.31}, {"atoms": "Si2–Si1", "group": "SiH₃", "length_ang": 2.352, "bond_order": 0.96, "charge": 0.34, "angle_from_the_leaving_atom": 83}, {"atoms": "Si2–Si3", "group": "SiH₃", "length_ang": 2.342, "bond_order": 0.96, "charge": 0.36, "angle_from_the_leaving_atom": 85}, {"atoms": "Si2–O6", "group": "OH", "length_ang": 1.843, "bond_order": 0.42, "charge": -0.88, "hydrogen_bonds_accepted": 2, "angle_from_the_leaving_atom": 173}, {"atoms": "Si2–H13", "group": "H", "length_ang": 1.491, "bond_order": 0.89, "charge": -0.17, "angle_from_the_leaving_atom": 87}], "other_changing_bonds": [{"atoms": "H4–H17", "length_ang": 1.385, "bond_order": 0.12}, {"atoms": "O5–H17", "length_ang": 1.028, "bond_order": 0.68}, {"atoms": "O5–H25", "length_ang": 1.146, "bond_order": 0.48}, {"atoms": "O8–H26", "length_ang": 1.655, "bond_order": 0.14}, {"atoms": "O9–H25", "length_ang": 1.289, "bond_order": 0.35}]}, "the products' complex"], "barrier_at_25_C_kJ_per_mol": {"ωB97M-V": 129.5, "PBE0-D3(BJ)": 121.1, "r²SCAN-D4": 113.3, "LC-ωPBE-D3(BJ)": 127.2, "CCSD(T)": 145.2, "ωB97M-V in C-PCM": 142.9}}, "net_reaction": {"about": "That bond's reaction with the neutral reagent, between separate molecules in the continuum with no explicit water, each at 1 mol/L but for water, which is pure. Against eight measured equilibria, ωB97M-V's net reactions are 28 kJ/mol (109%) too favourable for the four in which HF replaces a borate's OH, and 6 (47%) off on average for the rest.", "smiles": "O + [SiH3][SiH2][SiH3] >> O[SiH]([SiH3])[SiH3] + [H][H]", "free_energy_at_25_C_kJ_per_mol": {"ωB97M-V": -41.3, "PBE0-D3(BJ)": -34.7, "r²SCAN-D4": -45.9, "LC-ωPBE-D3(BJ)": -37.4, "CCSD(T)": -39.3, "ωB97M-V in C-PCM": -48.6}, "energy_without_thermal_terms_by_ωB97M-V_kJ_per_mol": -28.4}, "starts_in_the_search": 9395, "series": ["Si–H, with H or SiH₃ on the centre, in which what changes is the number of SiH₃ groups on the centre", "MH–H with two M′H₃ groups, in which what changes is the elements M and M′", "SiH(SiH₃)₂–H with each etchant"], "structures_ang": {"the separate cluster": ["Si 0.111 -1.782 0.814", "Si -0.860 0.305 0.353", "Si 0.521 1.559 -1.073", "H 0.327 -2.533 -0.451", "H 1.427 -1.596 1.481", "H -0.759 -2.597 1.703", "H -2.189 0.105 -0.289", "H -1.071 1.049 1.626", "H -0.070 2.893 -1.359", "H 0.709 0.839 -2.360", "H 1.854 1.757 -0.445"], "the reactants' complex": ["Si 0.396 -2.463 -1.935", "Si -0.598 -0.341 -1.812", "Si 0.938 1.320 -2.437", "H -1.095 -0.089 -0.437", "O -2.254 -0.185 2.393", "O 1.923 -0.329 1.202", "O -0.215 -1.903 1.805", "O 1.072 2.258 1.199", "O -1.655 2.246 1.299", "H 0.759 -2.768 -3.345", "H -0.525 -3.525 -1.450", "H 1.637 -2.502 -1.117", "H -1.765 -0.293 -2.738", "H 1.242 1.195 -3.888", "H 0.398 2.683 -2.189", "H 2.209 1.166 -1.683", "H -1.531 -0.830 2.182", "H -3.056 -0.572 2.011", "H 2.308 -0.501 0.330", "H 1.629 0.617 1.177", "H 0.580 -1.355 1.576", "H 0.056 -2.434 2.569", "H 1.365 2.722 1.998", "H -1.996 2.252 0.392", "H 0.081 2.276 1.240", "H -1.903 1.356 1.659"], "saddle 1": ["Si 3.413 0.804 -0.273", "Si 1.955 -0.932 -0.877", "Si 0.592 -1.816 0.815", "H 1.938 -1.449 -2.279", "O -2.021 -0.492 -1.827", "O -0.388 1.897 0.278", "O -3.253 -0.238 2.345", "O -2.682 1.154 0.134", "O 0.511 0.314 -1.440", "H 3.783 0.658 1.167", "H 2.917 2.202 -0.445", "H 4.694 0.716 -1.037", "H 3.068 -1.960 -0.433", "H 0.276 -3.248 0.529", "H -0.711 -1.149 1.097", "H 1.363 -1.812 2.093", "H -1.047 -0.280 -1.733", "H -2.102 -1.437 -1.629", "H -1.566 1.578 0.248", "H -0.288 2.817 -0.015", "H -2.497 -0.833 2.482", "H -3.277 0.315 3.143", "H -2.912 0.649 0.966", "H -2.575 0.471 -0.597", "H 0.757 0.790 -2.249", "H 0.053 1.279 -0.462"], "intermediate 1": ["Si -0.452 2.039 -0.012", "Si -1.550 0.682 -1.581", "Si -0.378 0.183 -3.553", "H -1.985 2.041 -2.285", "O -1.020 -0.930 -0.667", "O 1.564 -1.285 -0.332", "O -1.249 -1.101 1.953", "O 1.263 -1.404 2.186", "O 2.314 0.751 3.199", "H 0.387 1.403 1.045", "H -1.441 2.897 0.709", "H 0.440 2.981 -0.751", "H -2.979 0.258 -1.433", "H -1.294 0.170 -4.734", "H 0.377 -1.106 -3.603", "H 0.618 1.263 -3.825", "H -1.257 -1.049 0.944", "H -1.423 -1.717 -1.067", "H 1.847 -2.109 -0.756", "H 0.582 -1.180 -0.549", "H -1.775 -1.882 2.183", "H 0.230 -1.305 2.198", "H 1.662 -0.571 2.607", "H 1.494 -1.387 1.173", "H 2.170 0.847 4.154", "H 1.856 1.510 2.800"], "saddle 2": ["Si -0.530 0.525 -3.429", "Si -0.152 0.462 -1.117", "Si 1.983 -0.253 -0.457", "H -0.344 -1.197 -1.407", "O -1.197 -2.684 0.203", "O -0.015 2.229 -0.752", "O 0.240 0.054 3.034", "O 0.261 2.509 1.899", "O -1.698 -1.503 2.254", "H -0.401 1.857 -4.097", "H 0.422 -0.392 -4.122", "H -1.902 0.031 -3.752", "H -1.303 0.364 -0.175", "H 2.959 0.815 -0.077", "H 1.901 -1.173 0.717", "H 2.618 -1.038 -1.557", "H -0.819 -2.030 -0.511", "H -0.495 -3.338 0.372", "H 0.188 2.455 0.904", "H 0.691 2.688 -1.233", "H 1.082 -0.370 2.807", "H 0.270 0.949 2.596", "H -0.951 -0.872 2.528", "H 1.099 2.965 2.069", "H -1.421 -2.102 1.191", "H -2.486 -0.952 2.111"], "the products' complex": ["Si 1.173 0.527 -1.887", "Si 1.318 -1.057 -0.150", "Si 2.722 -0.233 1.546", "H -0.461 -2.527 -2.933", "O -0.167 -1.403 0.525", "O -2.346 1.753 -0.788", "O -0.988 -0.044 2.758", "O -2.303 -0.951 -0.956", "O -0.743 2.300 1.360", "H 0.177 0.138 -2.920", "H 2.507 0.635 -2.537", "H 0.805 1.865 -1.356", "H 1.923 -2.302 -0.706", "H 4.110 -0.116 1.023", "H 2.272 1.113 1.989", "H 2.737 -1.135 2.729", "H -0.677 -0.626 2.023", "H -0.980 -1.284 -0.054", "H -1.773 1.979 -0.011", "H -3.221 2.110 -0.569", "H -0.626 -3.244 -2.736", "H -0.363 -0.192 3.483", "H -2.133 -1.191 -1.880", "H -0.782 1.490 1.927", "H -2.362 0.041 -0.946", "H 0.179 2.354 1.066"], "saddle 3": ["Si -1.205 0.113 -1.933", "Si -0.666 0.012 0.355", "Si -2.486 0.187 1.817", "H -1.130 -1.587 0.196", "O 0.753 -2.901 -0.543", "O 0.053 1.704 0.491", "O 0.698 2.359 3.053", "O 2.307 1.180 -0.950", "O 2.518 -1.440 -1.365", "H -2.593 -0.397 -2.133", "H -1.143 1.465 -2.566", "H -0.313 -0.770 -2.740", "H 0.628 -0.494 0.895", "H -2.277 -0.655 3.032", "H -2.781 1.567 2.304", "H -3.727 -0.315 1.159", "H -0.065 -2.368 -0.220", "H 0.441 -3.468 -1.272", "H 3.092 1.510 -0.488", "H -0.493 2.419 0.129", "H 0.453 2.134 2.118", "H -0.150 2.449 3.511", "H 2.588 -1.525 -2.330", "H 1.532 1.472 -0.398", "H 1.562 -2.195 -0.944", "H 2.402 -0.456 -1.179"]}, "run_times": ["search by a learned potential (OrbMol-v2) plus a model of solvation (26 atoms): 811 s on 32 vCPUs (AMD EPYC).", "convergence of saddles, with the descents to their ends, by B3LYP-D4 in C-PCM water, in PySCF, 3 runs (26 atoms): 593 to 800 s each on 8 vCPUs (AMD EPYC, Intel Xeon).", "relaxation of the lowest candidates by B3LYP-D4 in C-PCM water, in PySCF, 3 runs (26 atoms): 280 to 465 s each on 8 vCPUs (AMD EPYC, Intel Xeon).", "vibrations by B3LYP-D4 in C-PCM water, in PySCF, 6 runs (26 atoms): 506 to 734 s each on 16 vCPUs (AMD EPYC, Intel Xeon).", "search by a learned potential (OrbMol-v2) plus a model of solvation, 3 runs (11 to 15 atoms): 17 to 538 s each on 16 vCPUs (AMD EPYC).", "relaxation of the lowest candidates by B3LYP-D4 in C-PCM water, in PySCF, 5 runs (2 to 15 atoms): 12 to 165 s each on 4 vCPUs (AMD EPYC).", "vibrations by B3LYP-D4 in C-PCM water, in PySCF, 5 runs (2 to 15 atoms): 4 to 242 s each on 4 vCPUs (AMD EPYC).", "search by a learned potential (OrbMol-v2) plus a model of solvation, 2 runs (2 to 3 atoms): 10 to 13 s each on 4 vCPUs (AMD EPYC).", "def2-TZVPD single points in PySCF, in four functionals in SMD water, and in ωB97M-V also in C-PCM and a vacuum, 11 runs (2 to 26 atoms): 5 to 620 s each on 4 vCPUs (AMD EPYC)."]}